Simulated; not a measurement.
{"series": "Core levels after a step on bare W(110): BL₃ dissociates at its bond to L", "what_changes": "the ligand L", "about": "These values are gathered from the members' own records, and the series may have further members that aren't given here. A pair of members is compared in the methods that have both. The methods disagree on it if two put it in opposite orders, each by more than any stated margin, and it's otherwise too close to tell if one is within that margin. Signs are counted likewise. A percentage is null where the mean size is within the margin. Agreement between methods doesn't show that they're right.", "quantities": [{"quantity": "B 1s binding energy from the Fermi level, in eV", "methods_and_checks": ["Plane-wave PAW DFT in VASP 6.6.1, as the difference of total energies with and without a core hole, corrected on a surface for the hole's periodic images. Each functional takes the same structure, which r²SCAN+rVV10 in our DFT code relaxed, mostly from a learned potential's proposal. Each element's binding energies are tied to one measured line, so the functionals' agreement on their size shows little, and it's their changes between members that test them. The runs have a frozen core, and on our test molecules r²SCAN's 2p shifts of Al, Si, P and S were on average 6 to 7% larger than all-electron PySCF's, by up to 0.6 eV, and some metals' were off by as large a share or more. A small shift whose initial- and final-state parts nearly cancel can be off by a larger one. A member with unlike atoms of an element gives the sort that its note names. Unless the quantity names an element, that atom can be of another element from one member to the next, as the one that binds comes first. Outside metals each face has its own zero, its vacuum level, so a change of binding energy between faces includes that of their potentials, and spectra wouldn't show it as it stands. Members can differ in their site and coverage, and their own records have the known errors."], "members": [{"member": "Cl", "note": "1s of B in BCl2, bonded to 2 Cl, and to 3 W of the surface; its sort is unchecked against measurements", "r²SCAN": 189.67, "RPBE": 190.04, "PBEsol": 190.05}, {"member": "H (monomer)", "note": "1s of B in BH2, bonded to 2 H, and to 4 W of the surface; its sort is unchecked against measurements", "r²SCAN": 188.21, "RPBE": 188.63, "PBEsol": 188.58}], "agreement": {"margin": 0.1, "all methods": {"on_each_member's_sign": {"agree": 2, "disagree": 0}, "on_each_pair's_order": {"agree": 1, "disagree": 0}}, "RPBE against r²SCAN": {"on_each_member's_sign": {"agree": 2, "disagree": 0}, "on_each_pair's_order": {"agree": 1, "disagree": 0}, "mean_difference": 0.395, "mean_absolute_difference_as_percent_of_the_mean_size": 0.2, "mean_absolute_difference_in_changes_between_members_as_percent_of_their_mean_size": 3.4}, "PBEsol against r²SCAN": {"on_each_member's_sign": {"agree": 2, "disagree": 0}, "on_each_pair's_order": {"agree": 1, "disagree": 0}, "mean_difference": 0.375, "mean_absolute_difference_as_percent_of_the_mean_size": 0.2, "mean_absolute_difference_in_changes_between_members_as_percent_of_their_mean_size": 0.7}}}, {"quantity": "shift from the substrate's own line, of a surface atom that the species has changed, in eV", "methods_and_checks": ["Plane-wave PAW DFT in VASP 6.6.1, as the difference of total energies with and without a core hole, corrected on a surface for the hole's periodic images. Each functional takes the same structure, which r²SCAN+rVV10 in our DFT code relaxed, mostly from a learned potential's proposal. Each element's binding energies are tied to one measured line, so the functionals' agreement on their size shows little, and it's their changes between members that test them. The runs have a frozen core, and on our test molecules r²SCAN's 2p shifts of Al, Si, P and S were on average 6 to 7% larger than all-electron PySCF's, by up to 0.6 eV, and some metals' were off by as large a share or more. A small shift whose initial- and final-state parts nearly cancel can be off by a larger one. A member with unlike atoms of an element gives the sort that its note names. Unless the quantity names an element, that atom can be of another element from one member to the next, as the one that binds comes first. Outside metals each face has its own zero, its vacuum level, so a change of binding energy between faces includes that of their potentials, and spectra wouldn't show it as it stands. Members can differ in their site and coverage, and their own records have the known errors."], "members": [{"member": "Cl", "note": "4f7/2 of surface W bonded to 10 W, and to B of the species; its sort is unchecked against measurements", "r²SCAN": -0.45, "RPBE": -0.43, "PBEsol": -0.43}, {"member": "H (monomer)", "note": "4f7/2 of surface W bonded to H and 10 W, and to B of the species; its sort is unchecked against measurements", "r²SCAN": -0.09, "RPBE": -0.1, "PBEsol": -0.1}], "agreement": {"margin": 0.1, "all methods": {"on_each_member's_sign": {"agree": 1, "disagree": 0, "too_close_to_tell": 1}, "on_each_pair's_order": {"agree": 1, "disagree": 0}}, "RPBE against r²SCAN": {"on_each_member's_sign": {"agree": 1, "disagree": 0, "too_close_to_tell": 1}, "on_each_pair's_order": {"agree": 1, "disagree": 0}, "mean_difference": 0.005, "mean_absolute_difference_as_percent_of_the_mean_size": 5.6, "mean_absolute_difference_in_changes_between_members_as_percent_of_their_mean_size": 8.3}, "PBEsol against r²SCAN": {"on_each_member's_sign": {"agree": 1, "disagree": 0, "too_close_to_tell": 1}, "on_each_pair's_order": {"agree": 1, "disagree": 0}, "mean_difference": 0.005, "mean_absolute_difference_as_percent_of_the_mean_size": 5.6, "mean_absolute_difference_in_changes_between_members_as_percent_of_their_mean_size": 8.3}}}]}